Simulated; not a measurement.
{"molecule": "SiH3(NH2)", "what": "The cross section and rate for the ionisation of aminosilane by electrons, with its polarisability, in the gas", "formula": "H5NSi", "ligands": {"NH2": "amido"}, "about": "Each species is calculated as one molecule in vacuum, in its lowest form found. Molecules are chosen to fill series, and some have never been made.", "series": ["The ions of MH3(NH2), in the gas", "The ions of Si(NH2)X3, in the gas", "The ions of SiH3X, in the gas", "The ions of SiHₙ(NH2), in the gas", "The ions of SiH₄₋ₙ(NH2)ₙ, in the gas"], "method": {"structure": "The lowest form found of the neutral, a singlet, from starts that the learned potential OrbMol-v2 proposed. It was relaxed in ωB97X-D3(BJ), in PySCF.", "cross_section": "The binary-encounter-Bethe (BEB) model of Kim and Rudd (Phys. Rev. A 50, 3954), a formula with no fitted constant, on the binding and kinetic energies of Hartree–Fock orbitals from PySCF 2.15.1. Those are in def2-TZVP. The level with the largest share (99%) of the orbital that ωB97X-D3(BJ)'s ion lacks is moved to ωB97M-V's vertical ionisation energy, as is any that lies above that, and the others keep Hartree–Fock's energies, which are often too deep. The rates depend strongly on those levels, so they're rougher than the peak. It's the total over all the ions that a collision gives, but leaves out excitation followed by autoionisation. Orbitals of like energies are listed together. Atoms beyond Ne have that basis uncontracted, and SBKJC core potentials, after Huo and Kim (Chem. Phys. Lett. 319, 576). Ionisation from those cores is left out.", "on_G₀W₀'s_levels": "The same sum, on ωB97X-D3(BJ)'s orbitals in that basis, with their binding energies from PySCF's G₀W₀ (density-fitted, by analytic continuation), and with no level moved. Each estimates a band of the photoelectron spectrum, without spin–orbit coupling, though beyond about 20 eV a real band often breaks up into satellites. Levels that DFT puts deeper than 40 eV only keep DFT's energies, and are marked so. A level's make-up is Löwdin's, in the free atoms' orbitals.", "dipole_and_polarisability": "ωB97M-V without its VV10 term, in PySCF, with all electrons in x2c-TZVPPall and diffuse functions. The polarisability is the electronic part alone, from the dipole in small static fields."}, "checks_against_measurements": ["On 13 measured peak cross sections of main-group molecules (etchants, CO2 and halides of Si, Ga, Ge and Sn), BEB on Hartree–Fock's levels is off by a mean of 1.54 Å² (20.6%), and it misses the limits that were set beforehand (20% in values, 50% in their differences, and 85% of those with the right sign). Its mean signed error is -9.8%, and its largest is 3.71 Å². Its differences between related molecules are 38% off, and 10 of the 11 that are clearly not zero have the right sign. On those 13, BEB on G₀W₀'s levels is off by 22.7%, and misses the limits too. On 7 more (alcohols, oxides of nitrogen and C2H2), which are too few to judge, the two are off by 12.5% and 20.6%, or 16.1% and 19.5% with a rough value for SiMe4.", "The rates, and the cross sections away from the peak, aren't checked.", "On 240 measured photoelectron bands up to 20 eV, of 50 small closed-shell molecules with no metal (matched in order), G₀W₀ is off by a mean of 0.24 eV (1.6%) and at most 1.0 eV, which passes the limit of 3% that was set beforehand. On 58 measured first bands of closed shells, many with heavy atoms, G₀W₀ is off by a mean of 0.15 eV (1.3%) and at most 0.5 eV, which passes the limit of 3% that was set beforehand. Radicals' aren't checked.", "On 16 measured polarisabilities (of hydrides, halides, three metallocenes and OsO4), ωB97M-V is off by a mean of 0.31 Å³ (3.6%), which passes the limit of 6% that was set beforehand, as do its trends. It had no case like this one, so this counts as unchecked."], "vertical_ionisation_energy_eV": {"ωB97M-V": 9.99, "PBE0-D3(BJ)": 9.79, "r²SCAN-D4": 9.67, "B2GP-PLYP-D3(BJ)": 9.99, "CCSD(T)": 10.08}, "Hartree–Fock_orbitals_[binding_eV,kinetic_eV,electrons]": [[10.9, 35.6, 2, "moved to the ionisation energy"], [12.9, 15.8, 2], [13.4, 19.6, 2], [15.1, 30.3, 2], [17.9, 34.0, 2], [19.6, 16.7, 2], [30.9, 48.0, 2], [422.7, 601.8, 2]], "BEB_cross_section_Å²": {"10 eV": 0.000704, "12 eV": 0.254, "15 eV": 0.952, "20 eV": 2.53, "30 eV": 4.86, "50 eV": 6.58, "70 eV": 6.85, "100 eV": 6.55, "200 eV": 5.06, "500 eV": 2.9, "1000 eV": 1.74}, "its_peak": {"eV": 69, "Å²": 6.85}, "BEB_rate_coefficient_for_Maxwellian_electrons_m³_per_s": {"kT = 2 eV": {"value": 1.5e-16, "with_the_methods'_highest_and_lowest_ionisation_energies": [1.5e-16, 1.8e-16]}, "kT = 3 eV": {"value": 1.3e-15, "with_the_methods'_highest_and_lowest_ionisation_energies": [1.3e-15, 1.5e-15]}, "kT = 5 eV": {"value": 9.1e-15, "with_the_methods'_highest_and_lowest_ionisation_energies": [8.9e-15, 9.6e-15]}, "kT = 10 eV": {"value": 4.8e-14, "with_the_methods'_highest_and_lowest_ionisation_energies": [4.8e-14, 5e-14]}}, "on_G₀W₀'s_levels": {"G₀W₀_levels_[binding_eV,kinetic_eV,electrons,make-up]": [[10.2, 37.4, 2, "75% N 2p, 20% H 1s"], [12.6, 16.1, 2, "61% H 1s, 34% Si 3p"], [12.8, 18.5, 2, "43% H 1s, 35% Si 3p"], [14.3, 31.4, 2, "47% N 2p, 27% H 1s"], [17.1, 34.6, 2, "64% N 2p, 31% H 1s"], [18.4, 16.3, 2, "39% Si 3s, 34% H 1s"], [27.1, 48.5, 2, "61% N 2s, 26% H 1s"], [391.5, 601.4, 2, "100% N 1s", "DFT's"]], "BEB_cross_section_Å²": {"12 eV": 0.208, "15 eV": 1.05, "20 eV": 2.78, "30 eV": 5.22, "50 eV": 6.99, "70 eV": 7.24, "100 eV": 6.9, "200 eV": 5.3, "500 eV": 3.03, "1000 eV": 1.82}, "its_peak": {"eV": 68, "Å²": 7.24}, "BEB_rate_coefficient_for_Maxwellian_electrons_m³_per_s": {"kT = 2 eV": 1.5e-16, "kT = 3 eV": 1.4e-15, "kT = 5 eV": 9.7e-15, "kT = 10 eV": 5.2e-14}, "agreement": "Its first level, at 10.21 eV, is 2% above ωB97M-V's vertical ionisation energy. Its peak is 6% above that on Hartree–Fock's levels, and its rate at kT = 3 eV is 5% above theirs."}, "in_ωB97M-V": {"dipole_moment_D": 1.26, "mean_polarisability_Å³": 5.69}, "atoms_in_ωB97X-D3(BJ)_Å": "Si 0.000 0.000 0.000; H -0.468 -1.001 -0.990; H 0.238 1.310 -0.655; H -1.096 0.191 0.992; N 1.500 -0.552 0.647; H 2.067 0.070 1.200; H 1.586 -1.502 0.972", "run_times": ["ωB97X-D3(BJ) relaxations of a neutral species, with its vibrations, and its single points in four functionals and with spin–orbit coupling, and its ions at that structure, its Hartree–Fock orbitals and its dipole in small fields, in PySCF (7 atoms): 98 s on 4 vCPUs (AMD EPYC).", "ωB97X-D3(BJ) single points of a neutral and its cation, with the neutral's Hartree–Fock orbitals and G0W0 levels, in PySCF (7 atoms): 19 s on 4 vCPUs (Intel Xeon)."]}